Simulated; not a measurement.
{"formula": "Mg3In2Ga4", "space_group": "C2/c", "property": "electric field gradients and quadrupole couplings", "method": {"name": "r²SCAN", "program": "dft", "known_error": "In our tests on 74 crystals, 83 quadrupole couplings of various elements lay typically 10% from the measured ones, and within 25% four times in five, though small ones can be far off."}, "notes": ["The gradients are for atoms at rest. Vzz is the tensor's principal value of largest size. A coupling is the size of eQVzz/h, for the isotope's tabulated quadrupole moment Q (Stone, IAEA, INDC(NDS)-0833, 2021). A site's number counts its element's sites in the structure's order.", "Spin–orbit coupling is left out, which can move the gradients at and beside In. In our tests it moved some heavy elements' by next to nothing, and Bi's in Bi₂Se₃ by over half."], "caution": "Some of these results are doubtful; see the notes after them.", "structure": {"cell": {"a": 14.18, "b": 10.056, "c": 5.219, "beta": 100.7}, "sites": [["Mg", "4e", 0, 0.1379, 0.25], ["Mg", "8f", 0.1553, 0.3813, 0.1044], ["In", "8f", 0.1254, 0.1139, 0.8056], ["Ga", "8f", 0.0494, 0.3764, 0.5475], ["Ga", "8f", 0.2459, 0.1394, 0.3496]], "relaxed_in": "r²SCAN", "starting_structure": "a calculated one from the Alexandria database"}, "values": {"sites": {"Mg1": {"Vzz_1e21_V_per_m2": 0.67, "asymmetry": 0.56, "isotope": "25Mg", "quadrupole_coupling_size_MHz": 3.2, "highest_NQR_line_MHz": 0.911}, "Mg2": {"Vzz_1e21_V_per_m2": -0.39, "asymmetry": 0.22, "isotope": "25Mg", "quadrupole_coupling_size_MHz": 1.86, "highest_NQR_line_MHz": 0.553}, "In": {"Vzz_1e21_V_per_m2": -3.41, "asymmetry": 0.75, "isotope": "115In", "quadrupole_coupling_size_MHz": 63.7, "highest_NQR_line_MHz": 10.1}, "Ga1": {"Vzz_1e21_V_per_m2": 2.5, "asymmetry": 0.86, "Vzz_axis": "at 57° to its shortest bond (to Ga)", "isotope": "69Ga", "quadrupole_coupling_size_MHz": 10.3, "highest_NQR_line_MHz": 5.77}, "Ga2": {"Vzz_1e21_V_per_m2": 3.44, "asymmetry": 0.4, "Vzz_axis": "at 75° to its shortest bond (to Ga)", "isotope": "69Ga", "quadrupole_coupling_size_MHz": 14.2, "highest_NQR_line_MHz": 7.29}}}, "ground_state": {"method": "r²SCAN", "program": "dft", "energy_above_hull_meV_per_atom": 96, "magnetic_order": "none"}, "notes_on_the_results": {"notes": ["At Ga1, a coarser mesh of k-points changes the gradient by 7%.", "By Löwdin's projections, Ga1's p orbital along the axis of Vzz holds 0.73 electrons, and the two across it 0.85 each on average; Ga2's p orbital along the axis of Vzz holds 0.69 electrons, and the two across it 0.83 each on average. These counts move charge from anions to cations, so they compare only between sites with like neighbours, and to about 0.03 electron. In our tests an imbalance of under 0.2 electron followed the gradient poorly.", "At Mg1, Mg2 and In, a coarser mesh of k-points may change the gradient by up to a quarter, or by 0.04 × 10²¹ V/m² where it is small.", "Where the asymmetry is near 1, Vzz's sign and axis say little."]}, "run_times": {"this_property": ["r²SCAN single point with electric field gradients, 2 runs (18 atoms): 27 s (288 k-points) and 78 s (576 k-points) on 16 vCPUs (Intel Xeon).", "r²SCAN single point (18 atoms, 288 k-points): 50 s on 16 vCPUs (Intel Xeon).", "Together these used 41 vCPU-minutes."]}}